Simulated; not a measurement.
{"formula": "Hf2ZrBi", "space_group": "P4/mmm", "property": "relaxed structure and formation energy", "method": {"name": "r²SCAN", "program": "dft", "known_error": "On compounds other than oxides and halides in our tests, it missed measured formation enthalpies by 0.06 eV per atom and volumes by 1.6% on average. Its competing phases and elements may have used any of our builds. Put on one zero, their energies agreed within 0.13 meV per atom in nine of ten, but about one magnetic run in fifty ended in another state."}, "notes": ["A learned potential took the relaxation's first steps, and DFT finished it. No distortion of lower symmetry was looked for, except any that an order of spins or orbitals brings, so the crystal may be unstable against one.", "The values with spin–orbit coupling rest on a further run, with no atom moved. All the others leave it out. In our tests on four compounds of Pb, formation energies lay 0.12 eV per atom below measured enthalpies on average without the coupling, and 0.03 below with it.", "The hull is built from a list of measured and predicted phases of these elements, in the same method. Most of those were relaxed by a learned potential and then loosely by DFT, which in a few left the potential's cell as it was.", "In our tests the cohesive energies of 22 transition metals missed by 0.4 eV per atom on average, and a compound carries its elements' errors in proportion.", "Without spin–orbit coupling, which lowers free atoms of Tl, Pb, Bi and Po, the cohesive energy is too high.", "The states at the Fermi level are averaged over about 0.1 eV.", "The formation energy is relative to hcp Hf, ω-Zr (lower in r²SCAN than its usual form) and rhombohedral Bi."], "values": {"formation_energy_eV_per_atom": -0.161, "energy_above_hull_meV_per_atom": 96, "cohesive_energy_eV_per_atom": 5.33, "band_gap_eV": 0.0, "states_at_fermi_level_per_eV_per_atom": 0.96, "unenhanced_sommerfeld_coefficient_mJ_per_K2_per_mol_of_atoms": 2.25, "density_g_per_cm3": 11.94, "volume_Å3_per_atom": 22.85, "magnetic_order": "none", "formation_energy_with_spin_orbit_eV_per_atom": -0.138, "band_gap_with_spin_orbit_eV": 0.0, "states_at_fermi_level_with_spin_orbit_per_eV_per_atom": 0.95, "dimensions_of_bonding": 3, "is_polar": false, "nearest_neighbours_Å": {"Hf–Bi": 3.11, "Hf–Zr": 3.11}, "neighbours": {"Hf": "4 Bi at 3.11 Å, 4 Zr at 3.11 Å and 6 Hf (2 at 3.26 and 4 at 3.75 Å)", "Zr": "8 Hf at 3.11 Å, 2 Bi at 3.26 Å and 4 Zr at 3.75 Å", "Bi": "8 Hf at 3.11 Å and 2 Zr at 3.26 Å"}, "shortest_distances_of_other_pairs_Å": {"Bi–Bi": 3.75}, "lowest_mixture_of_other_formulas": [{"formula": "Zr10Bi7", "space_group": "P-31m", "share_of_atoms": 0.425, "formation_energy_eV_per_atom": -0.463, "structure_is_by_analogy": true}, {"formula": "Hf", "share_of_atoms": 0.35}, {"formula": "Hf2Bi", "space_group": "C2/m", "share_of_atoms": 0.225, "formation_energy_eV_per_atom": -0.212, "structure_is_from": "the Materials Project"}], "energy_above_that_mixture_meV_per_atom": 84}, "structure": {"cell": {"a": 3.747, "c": 6.512}, "sites": [["Hf", "2g", 0, 0, 0.25], ["Zr", "1c", 0.5, 0.5, 0], ["Bi", "1d", 0.5, 0.5, 0.5]], "relaxed_in": "r²SCAN", "before_relaxation": {"source": "a calculated one from the Alexandria database", "space_group": "P4/mmm", "cell": {"a": 3.761, "c": 6.526}, "sites": [["Hf", "2g", 0, 0, 0.248], ["Zr", "1c", 0.5, 0.5, 0], ["Bi", "1d", 0.5, 0.5, 0.5]]}}, "notes_on_the_results": {"notes": ["The crystal lies 96 meV per atom above another structure of this formula, one built by analogy with a form of ZrTi₂Bi, in space group Cmcm. That structure has a formation energy of −0.256 eV per atom and 23.5 Å³ per atom, and is listed with 8 atoms in its primitive cell. On its own mesh of k-points, that structure's gap is zero in r²SCAN.", "No lower state came from starting with parallel or opposed spins."]}, "run_times": {"relaxation_and_ground_state": ["The learned potential PET-MAD, first guess at the structure, which DFT may not use (4 atoms): 12 s on 4 vCPUs (AMD EPYC).", "r²SCAN single point, 17 runs: from 8 s (4 atoms, 392 k-points, light settings) to 34 s (8 atoms, 192 k-points, spin-polarised, light settings) on 4 vCPUs (Intel Xeon), summing to 5.5 min.", "r²SCAN relaxation (4 atoms, 392 k-points, 5 steps): 13 s on 4 vCPUs (Intel Xeon).", "r²SCAN relaxation (4 atoms, 2,250 k-points, 5 steps): 10 s on 16 vCPUs (Intel Xeon).", "r²SCAN single point with band energies (4 atoms, 486 k-points, bands at 234 k-points): 20 s on 4 vCPUs (Intel Xeon).", "r²SCAN single point with density of states (4 atoms, 2,025 k-points): 29 s on 4 vCPUs (Intel Xeon).", "r²SCAN+SOC single point with density of states (4 atoms, 2,025 k-points): 25 s on 16 vCPUs (Intel Xeon).", "Together these used 36 vCPU-minutes."]}}